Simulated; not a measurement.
{"formula": "Y2RuAg", "space_group": "P4/mmm", "property": "Bader charges", "method": {"name": "r²SCAN, with Bader's analysis of the density", "program": "our DFT code", "known_error": "In our tests on over 100 crystals, our DFT code's and VASP's mean charges of an element differed by 0.01 e in the median, and by about 0.3 e at most, in perchlorates, where our DFT code's match a calculation with all the electrons."}, "notes": ["A Bader charge is not an oxidation state: in a salt it's usually smaller, and in an alloy it also counts how the atoms share the space.", "Our own script averages the atoms' charges, and gives any maximum of the density on a bond between two like atoms of a non-metal or metalloid to those atoms.", "Electrons between the atoms, as in an electride, count as an atom's unless the density has a maximum there."], "caution": "The crystal's structure or ground state is in some doubt; see the notes after the results.", "structure": {"cell": {"a": 3.438, "c": 7.36}, "sites": [["Y", "2g", 0, 0, 0.2248], ["Ru", "1c", 0.5, 0.5, 0], ["Ag", "1d", 0.5, 0.5, 0.5]], "relaxed_in": "r²SCAN", "starting_structure": "a calculated one from the Open Quantum Materials Database"}, "values": {"mean_charges_e": {"Y": 1.54, "Ru": -1.88, "Ag": -1.19}, "mean_basin_volumes_Å3": {"Y": 15.8, "Ru": 27.2, "Ag": 28.2}}, "ground_state": {"method": "r²SCAN", "program": "our DFT code", "energy_above_hull_meV_per_atom": 0, "magnetic_order": "none"}, "notes_on_the_results": {"notes": ["The remaining notes are on the crystal's structure and ground state.", "Learned potentials relaxed some other structures of this formula and put them higher, and DFT didn't calculate them, so one may still be lower."]}, "run_times": {"this_property": ["Our DFT code, r²SCAN single point with Bader charges (4 atoms, 2,352 k-points): 15 s on 4 vCPUs (AMD EPYC)."]}}